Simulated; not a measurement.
{"formula": "Zr6Fe16Si7", "space_group": "I4/mmm", "property": "magnetic moments under pressure", "method": {"name": "r²SCAN, from cells of slightly less and more volume with the shape and atoms relaxed, at 0 K", "program": "dft", "known_error": "In our tests of r²SCAN on three strongly magnetic metals, the net moment's fall with pressure was within 12% of the measured one in two of them, but three times too small in YFe₂, and in 29 crystals whose d ln m/d ln V was 1 or more, another meta-GGA found no magnetic order in half, and typically differed by a factor of two in the rest."}, "notes": ["The remaining notes are on the crystal's structure and ground state.", "r²SCAN puts the magnetic metals Cr, Fe and Co too low in energy beside many of their compounds, so one that has been made can seem unstable, most of all where that element is among its competing phases.", "r²SCAN can give a metal moments that are too large, or that the real one lacks, and can choose the wrong order."], "caution": "Some of these results are doubtful; see the notes after them.", "values": {"log_moment_slope_with_log_volume": 1.41, "hydrostatic_bulk_modulus_GPa": 138}, "structure": {"cell": {"a": 8.164, "c": 11.853}, "sites": [["Zr", "4e", 0, 0, 0.3096], ["Zr", "8h", 0.2918, 0.2918, 0], ["Fe", "16n", 0, 0.234, 0.125], ["Fe", "16n", 0, 0.3487, 0.3278], ["Si", "2a", 0, 0, 0], ["Si", "4c", 0, 0.5, 0], ["Si", "8f", 0.25, 0.25, 0.25]], "relaxed_in": "r²SCAN", "starting_structure": "a calculated one from the Materials Project"}, "ground_state": {"method": "r²SCAN", "program": "dft", "energy_above_hull_meV_per_atom": 66, "magnetic_order": "antiferromagnetic"}, "notes_on_the_results": {"notes": ["With 2% less and more volume (steps of 0.02 in ln V), and the shape and atoms relaxed, in the same magnetic order, the pressure changes by +2.81 and −2.72 GPa, which is a bulk modulus of 138 GPa. Each 1% of volume changes a by 0.29% and c by 0.43%.", "The integral of the spin density's size, which is 1.54 μB per atom, changes by −3.01% when squeezed and by +2.63% when stretched, so d ln m/d ln V is 1.41.", "Its elastic constants didn't settle whether the structure is mechanically stable, and these results are for it with its symmetry kept.", "The remaining notes are on the crystal's structure and ground state.", "The crystal's relaxation began in space group Fm-3m with 29 atoms in the primitive cell, and didn't keep that symmetry.", "Against the structure on which the magnetic orders were first compared, the lowest one's relaxation strains the crystal by up to 1.6% and shifts atoms by up to 0.12 Å."]}, "run_times": {"this_property": ["r²SCAN relaxation in a fixed cell, 7 runs (58 atoms, 108 k-points, spin-polarised): from 3.7 min (2 steps) to 8.2 min (4 steps) on 16 vCPUs (Intel Xeon), summing to 40 min."]}}